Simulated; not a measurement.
{"formula": "NiIr2", "space_group": "P-3m1", "property": "Bader charges", "method": {"name": "r²SCAN, with Bader's analysis of the density", "program": "our DFT code", "known_error": "In our tests on over 100 crystals, our DFT code's and VASP's mean charges of an element differed by 0.01 e in the median, and by about 0.3 e at most, in perchlorates, where our DFT code's match a calculation with all the electrons."}, "notes": ["A Bader charge is not an oxidation state: in a salt it's usually smaller, and in an alloy it also counts how the atoms share the space.", "Our own script averages the atoms' charges, and gives any maximum of the density on a bond between two like atoms of a non-metal or metalloid to those atoms.", "Electrons between the atoms, as in an electride, count as an atom's unless the density has a maximum there.", "The values leave out spin–orbit coupling.", "The remaining notes are on the crystal's structure and ground state.", "r²SCAN can give a metal moments that are too large, or that the real one lacks, and can choose the wrong order."], "caution": "The crystal's structure or ground state is in some doubt; see the notes after the results.", "structure": {"cell": {"a": 2.68, "c": 6.362}, "sites": [["Ni", "1a", 0, 0, 0], ["Ir", "2d", "1/3", "2/3", 0.3243]], "relaxed_in": "r²SCAN", "starting_structure": "a calculated one from the Alexandria database"}, "values": {"mean_charges_e": {"Ni": 0.29, "Ir": -0.15}, "mean_basin_volumes_Å3": {"Ni": 10.2, "Ir": 14.7}}, "ground_state": {"method": "r²SCAN", "program": "our DFT code", "energy_above_hull_meV_per_atom": 43, "magnetic_order": "antiferromagnetic", "kind_of_order_is_decided_in_this_method": false}, "notes_on_the_results": {"notes": ["The remaining notes are on the crystal's structure and ground state.", "Another structure of this formula, one from Alexandria in space group Immm, lies 36 meV per atom below the crystal.", "The magnetic order is undecided, since the lowest states are too close to rank with confidence."]}, "run_times": {"this_property": ["Our DFT code, r²SCAN single point with Bader charges (6 atoms, 3,042 k-points, spin-polarised): 37 s on 16 vCPUs (AMD EPYC)."]}}